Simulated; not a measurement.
{"formula": "Li3MnPu2S6", "space_group": "C2/m", "property": "band gap", "method": {"name": "HSE06, without phonons or spin–orbit coupling", "program": "dft", "known_error": "We have no test on such magnets, and in our tests on four magnetic dioxides of actinides HSE06 missed the measured gap by 0.3 eV on average."}, "notes": ["HSE06 can hold up moments and open a false gap in a compound that is really a metal, as many with one d electron or a mixed valence are.", "HSE06 with spin–orbit coupling isn't set up here for magnets.", "Spin–orbit coupling, which is left out, splits a partly filled f shell, and may change this gap markedly.", "Coordinates of k are in the reciprocal axes of the conventional cell.", "The remaining notes are on the crystal's structure and ground state.", "A partly filled 5f shell has several states in r²SCAN, and a calculation can end in one that is up to 0.1 eV per atom above the lowest, with another gap and another ranking of the magnetic orders.", "Without a U, r²SCAN can turn an insulating sulfide or selenide with moments into a metal, as r²SCAN did GaV₄S₈ in our tests, though most such metals had no gap in HSE06 either.", "r²SCAN can give a metal moments that are too large, or that the real one lacks, and can choose the wrong order."], "caution": "The crystal's structure or ground state is in some doubt; see the notes after the results.", "structure": {"cell": {"a": 6.658, "b": 11.625, "c": 6.544, "beta": 109.98}, "sites": [["Li", "2a", 0, 0, 0], ["Li", "4g", 0, 0.3373, 0], ["Mn", "2d", 0, 0.5, 0.5], ["Pu", "4h", 0, 0.1672, 0.5], ["S", "4i", 0.2553, 0, 0.7464], ["S", "8j", 0.2441, 0.3382, 0.7484]], "relaxed_in": "r²SCAN", "starting_structure": "a calculated one from the Alexandria database"}, "values": {"band_gap_eV": 0.17, "gap_type": "direct", "valence_top_at": "zone-boundary point k = (0, 1, 0.5)", "conduction_bottom_at": "zone-boundary point k = (0, 1, 0.5)", "least_direct_gap_eV": 0.17, "band_gap_with_spin_orbit_eV": null}, "ground_state": {"method": "r²SCAN", "program": "dft", "energy_above_hull_meV_per_atom": 14, "band_gap_eV": 0.0, "band_gap_with_spin_orbit_eV": 0.0, "magnetic_order": "ferrimagnetic", "kind_of_order_is_decided_in_this_method": false}, "notes_on_the_results": {"notes": ["Both edges belong to the majority spin.", "The remaining notes are on the crystal's structure and ground state.", "The ground state's moments on plutonium are the spins alone, without the orbital moments that spin–orbit coupling brings. The real moments on plutonium, and their order, may be quite different, or they may vanish.", "The magnetic order is undecided, since the lowest states are too close to rank with confidence.", "The pattern of the opposed spins is in doubt, since the order that was lowest in rougher runs seems to lack a change of structure by which the ground state gained.", "A distortion to a lower symmetry strains the crystal by up to 0.8% and shifts atoms by up to 0.02 Å, which is averaged out in the structure that is given.", "The ground state's Fermi level lies about 0.1 eV above a gap of about 0.3 eV, with 1 electron between them for every 12 atoms. r²SCAN puts the filled 5f levels of plutonium too high and the empty ones too low, which can close a gap, and then makes its magnetic order unreliable."]}, "run_times": {"this_property": ["HSE06 single point with band energies, 3 runs (12 atoms, 4×4×4 k-mesh, spin-polarised): from 16 min (bands at 7 k-points) to 25 min (bands at 9 k-points) on 16 vCPUs (Intel Xeon), summing to 57 min.", "PBEsol+U single point, 2 runs (12 atoms, 18 k-points, spin-polarised): 14 s to 2.0 min each on 4 vCPUs (Intel Xeon).", "PBEsol+U search for the lowest filling of the orbitals (12 atoms, 18 k-points, spin-polarised, light settings): 2.6 min on 4 vCPUs (Intel Xeon).", "Together these used 16 vCPU-hours."]}}